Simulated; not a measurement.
{"formula": "Ag2F", "space_group": "P-3m1", "property": "surface energy and work function", "of": {"face": "(0 0 0 1)", "termination": "half a plane of F, with Ag at 1.76 Å beneath it as cut"}, "method": {"name": "r²SCAN on a slab", "program": "dft", "known_error": "In our r²SCAN tests, work functions were 0.2 eV too low on average and up to 0.7 (37 faces of 16 crystals), and five elements' mean surface energies within 21% of measurement; compounds' are untested."}, "notes": ["The surface stress is rough: in our test on one face of a metal, it went from 0.8 to 1.9 N/m with the mesh and the thickness.", "The cut leaves half of one plane on each side, and a face that ends in a whole plane can have very different values.", "The cut breaks 38.6 Ag–F (2.46 Å) bonds per nm², for the two new faces together.", "The slab is bare and stoichiometric. A learned potential (PET-OMat) chose its cut and starting positions, from which r²SCAN relaxed it. A reconstruction may have been missed, and no other thickness was tried."], "structure": {"cell": {"a": 2.995, "c": 5.723}, "sites": [["Ag", "2d", "1/3", "2/3", 0.3068], ["F", "1a", 0, 0, 0]], "relaxed_in": "r²SCAN", "starting_structure": "a measured one from the Crystallography Open Database", "slab": {"atoms": 18, "thickness_A": 17.2, "surface_cell": {"a": 2.99, "b": 5.19, "gamma": 90.0}}}, "values": {"surface_energy_J_per_m2": 0.76, "work_function_eV": 6.62, "tensile_surface_stress_averaged_over_directions_N_per_m": -0.2, "outer_atoms_move_out_from_slab_middle_A": {"F": -0.37}}, "ground_state": {"method": "r²SCAN", "program": "dft", "energy_above_hull_meV_per_atom": 0, "magnetic_order": "none"}, "run_times": {"this_property": ["The learned potential PET-OMat, first guess at the structure, which DFT may not use (3 atoms): 15 s on 4 vCPUs (Intel Xeon).", "The learned potential PET-OMat, screening and relaxations of candidate slabs, 3 runs (at most 112 atoms): from 23 s (1 face) to 2.2 min (13 faces) on 16 vCPUs (Intel Xeon), summing to 3.1 min.", "r²SCAN relaxation in a fixed cell, 4 runs (cell with vacuum): from 21 s (18 atoms, 91 k-points, 5 steps) to 52 s (36 atoms, 49 k-points, 4 steps) on 16 vCPUs (AMD EPYC), summing to 2.2 min.", "r²SCAN single point, 6 runs: from 17 s (6 atoms, 2,508 k-points) to 1.8 min (36 atoms, 100 k-points, cell with vacuum) on 16 vCPUs (AMD EPYC), summing to 4.4 min.", "r²SCAN single point, 2 runs (3 atoms): 45 s (4,750 k-points) and 46 s (4,788 k-points) on 4 vCPUs (AMD EPYC).", "Together these used 2.7 vCPU-hours.", "These runs were for 4 cuts of its faces together."]}}